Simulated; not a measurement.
{"formula": "LaMnAsO", "space_group": "P4/nmm", "property": "electric field gradients and quadrupole couplings", "method": {"name": "r²SCAN", "program": "dft", "known_error": "In our tests on 74 crystals, none a known magnet or with a U, 83 quadrupole couplings lay typically 10% from the measured ones, but small ones can be far off, and in four salts with nearly degenerate d orbitals Fe's Mössbauer splittings were mostly 1.6 to 3 times too large."}, "notes": ["The gradients are for atoms at rest. Vzz is the tensor's principal value of largest size. A coupling is the size of eQVzz/h, for the isotope's tabulated quadrupole moment Q (Stone, IAEA, INDC(NDS)-0833, 2021).", "The gradients are those of the magnetic state, whose order, uneven filling of the orbitals or slight distortion can give a site a gradient or an asymmetry that the structure's symmetry forbids. Where it makes a site's atoms differ, the largest is given. An NQR line leaves out the hyperfine field of that order, which would split it.", "The remaining notes are on the crystal's structure and ground state.", "r²SCAN can choose the wrong magnetic order, or give one to a crystal that really has none."], "caution": "The crystal's structure or ground state is in some doubt; see the notes after the results.", "values": {"sites": {"La": {"Vzz_1e21_V_per_m2": 8.33, "asymmetry": 0.0, "isotope": "139La", "quadrupole_coupling_size_MHz": 41.5, "highest_NQR_line_MHz": 8.9}, "Mn": {"Vzz_1e21_V_per_m2": 2.05, "asymmetry": 0.0, "isotope": "55Mn", "quadrupole_coupling_size_MHz": 16.3, "highest_NQR_line_MHz": 4.9}, "As": {"Vzz_1e21_V_per_m2": -2.95, "asymmetry": 0.0, "Vzz_axis": "along c", "isotope": "75As", "quadrupole_coupling_size_MHz": 22.2, "highest_NQR_line_MHz": 11.1}, "O": {"Vzz_1e21_V_per_m2": 0.52, "asymmetry": 0.0, "isotope": "17O", "quadrupole_coupling_size_MHz": 0.322, "highest_NQR_line_MHz": 0.097}}}, "structure": {"origin_choice": 2, "cell": {"a": 4.118, "c": 9.074}, "sites": [["La", "2c", 0.25, 0.25, 0.3675], ["Mn", "2a", 0.75, 0.25, 0], ["As", "2c", 0.25, 0.25, 0.835], ["O", "2b", 0.75, 0.25, 0.5]], "relaxed_in": "r²SCAN", "starting_structure": "a calculated one from the Open Quantum Materials Database"}, "ground_state": {"method": "r²SCAN", "program": "dft", "energy_above_hull_meV_per_atom": 0, "magnetic_order": "antiferromagnetic"}, "notes_on_the_results": {"notes": ["By Löwdin's projections, As's p orbital along the axis of Vzz holds 1.46 electrons, and the two across it 1.43 each on average. These counts move charge from anions to cations, so they compare only between sites with like neighbours, and to about 0.03 electron. So small an imbalance says little about the gradient.", "The remaining notes are on the crystal's structure and ground state.", "Without a U, the gap in r²SCAN of a compound with moments on an open d shell can be several times too narrow."]}, "run_times": {"this_property": ["r²SCAN single point with electric field gradients (8 atoms, 256 k-points, spin-polarised): 59 s on 4 vCPUs (AMD EPYC).", "r²SCAN single point (8 atoms, 256 k-points, spin-polarised): 22 s on 4 vCPUs (AMD EPYC).", "Together these used 5.4 vCPU-minutes."]}}